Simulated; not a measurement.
{"formula": "Tb5Mg24", "space_group": "I-43m", "property": "optical response and colour of a metal", "method": {"name": "r²SCAN", "program": "our DFT code", "known_error": "In our tests on 21 metals, its reflectance near 633 nm missed the measured one by 4 percentage points in the median, but by 19 to 28 in copper, TiN and AuAl₂, and in an earlier test by 38 in VN."}, "notes": ["The spectrum is that of independent particles, without local fields or spin–orbit coupling. The free electrons' damping isn't calculated, but taken as 0.1 eV. The transitions between bands are smeared by 0.1 eV, and their lifetimes, which would smooth peaks and dips, are left out.", "A reflectance is a flat surface's at normal incidence, and the colour is that of its mirror reflection in daylight. They and ε are means over polarisations. The film is free-standing and has that mean ε, and the sunlight is AM1.5G. The sphere is far smaller than the wavelength, and a value for a range is a mean over photon energy. The dip is the lowest clear local minimum from 390 to 750 nm, and its place is only rough.", "The 4f electrons of Tb are held in the core, so every transition from or to them is missing.", "The lowest plasmon is taken as the first energy at which ε₁ rises through zero with an ε₂ under 2, or under 5 if that zero is sharp. The strongest peak of energy loss can lie far higher. Over 8 eV ε₁ often grazes zero, so the plasmon can be many eV wide, and another zero could have counted. Its energy hasn't been tested against measurement.", "The remaining notes are on the crystal's structure and ground state.", "Tb is calculated as trivalent, with its 4f electrons held in the core, so their moment and levels are left out. Its PAW file is pslibrary's, regenerated with an added f projector that was set by agreement with VASP."], "structure": {"cell": {"a": 11.25}, "sites": [["Tb", "2a", 0, 0, 0], ["Tb", "8c", 0.1873, 0.1873, 0.1873], ["Mg", "24g", 0.09, 0.09, 0.7187], ["Mg", "24g", 0.1434, 0.1434, 0.468]], "relaxed_in": "r²SCAN", "starting_structure": "a calculated one from the Materials Project"}, "values": {"unscreened_plasma_energy_of_free_electrons_eV": 2.65, "lowest_plasmon_eV": 11.24, "interband_onset_eV": null, "reflectance_percent": {"450 nm": 70, "550 nm": 68, "633 nm": 74, "650 nm": 74}, "permittivity_at_633_nm": {"ε1": -18, "ε2": 18}, "dip_in_reflectance": {"wavelength_nm": 510, "reflectance_percent": 66}, "interband_ε2": {"0.5 eV": 125, "0.75 eV": 77, "1 eV": 42, "1.25 eV": 34, "1.5 eV": 30, "2 eV": 16, "3 eV": 8.6, "5 eV": 2.6}, "plasmonic_quality_−ε1/ε2_at_633_nm": 1.0, "colour_CIELAB": {"L*": 87, "a*": 5, "b*": 0, "C*": 5}, "sunlight_absorbed_by_an_opaque_piece_percent": 27, "daylight_through_a_10_nm_film_percent": 26, "absorption_of_a_small_sphere_in_water_um2_per_um3": {"400 to 700 nm": 15, "700 to 1350 nm": 3.7}, "mean_interband_ε2_from_800_to_2500_nm": 56}, "ground_state": {"method": "r²SCAN", "program": "our DFT code", "energy_above_hull_meV_per_atom": 13, "magnetic_order_without_4f_moments": "none"}, "notes_on_the_results": {"notes": ["With the transitions between bands, the lowest plasmon lies at 11.24 eV, where the mean ε₁ rises through zero and ε₂, with the free electrons' part, is 0.14.", "The mean ε₂ of the transitions between bands is already over 1 at 0.3 eV, the lowest energy that is looked at, so no onset is given. A clear window, in which it stays under 1 just above the plasmon, is looked for only where the plasmon lies under 5 eV.", "The absorption of a small sphere of it in water has no strong, clear peak between 0.5 and 5 eV, but rises to 202 μm² per μm³ by 5 eV. The sphere's plasmon needs ε₁ near −3.5 and a small ε₂."]}, "run_times": {"this_property": ["Our DFT code, r²SCAN single point with independent-particle optics (29 atoms, 5×5×5 k-mesh, 373 bands, k·p interpolation between the k-points): 75 s on 16 vCPUs (AMD EPYC)."]}}